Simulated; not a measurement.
{"material": "amorphous Ta₇₃Ni₂₇", "nominal_atomic_percent": {"Ni": 27.0, "Ta": 73.0}, "how_its_cells_were_made": "The learned potential PET-MAD-S 1.6 cooled 6 melts of about 100 atoms (starting temperature 2500 to 2800 K) at 19 to 22 K/ps, with its pressure corrected to DFT's, to 45% of their starting temperature, and then to 300 K in a few ps. VASP, in r²SCAN at one k-point, without spin, then relaxed each glass's atoms and volume at 0 K. So fast a quench leaves more disorder than a real glass has, and the composition may really crystallise or unmix.", "cell": "Number 5 of 6. One cell's values scatter about the glass's.", "atoms_in_the_cell": {"Ni": 27, "Ta": 72}, "structure": {"method": "A learned potential's quench, relaxed in r²SCAN by VASP.", "cubic_cell_side_angstrom": 11.718, "positions_angstrom": {"Ni": [[11.64, 2.24, 0.8], [10.09, 9.24, 11.44], [10.85, 1.44, 2.89], [0.86, 8.49, 3.67], [9.85, 11.3, 10.14], [2.37, 1.17, 9.57], [1.03, 11.14, 8.69], [1.44, 3.73, 9.27], [0.2, 9.39, 1.31], [0.86, 7.07, 1.82], [4.83, 5.36, 8.25], [0.75, 1.0, 4.64], [9.93, 9.77, 6.34], [3.0, 10.03, 10.16], [2.63, 6.07, 9.03], [4.25, 5.96, 5.87], [2.17, 6.89, 6.68], [4.32, 2.21, 0.78], [9.72, 7.12, 10.01], [9.52, 7.34, 7.51], [8.28, 9.2, 9.63], [0.45, 10.25, 10.68], [4.14, 1.74, 6.52], [10.67, 0.27, 7.92], [3.24, 6.57, 1.65], [0.72, 5.22, 5.66], [6.72, 4.03, 8.86]], "Ta": [[8.88, 2.17, 9.39], [6.7, 3.68, 1.74], [5.62, 5.57, 3.77], [5.65, 9.86, 9.12], [1.89, 5.65, 11.35], [8.86, 1.79, 0.34], [8.06, 7.98, 0.13], [1.83, 0.11, 0.19], [3.3, 11.21, 7.76], [2.91, 9.15, 5.48], [8.6, 7.32, 4.86], [11.26, 3.2, 4.62], [2.09, 2.99, 11.57], [4.54, 0.29, 10.64], [6.96, 8.46, 2.69], [5.79, 10.9, 3.53], [2.38, 6.39, 4.1], [5.15, 2.26, 3.57], [5.65, 6.62, 0.88], [1.94, 1.86, 2.56], [6.38, 2.51, 10.79], [4.71, 4.79, 10.89], [8.37, 10.61, 1.57], [4.58, 7.85, 7.58], [1.49, 10.73, 3.04], [3.99, 2.92, 8.99], [9.88, 0.95, 5.7], [10.89, 11.56, 0.86], [5.61, 9.63, 0.45], [9.05, 5.11, 8.76], [8.28, 3.02, 6.94], [8.03, 3.98, 4.38], [10.82, 5.92, 3.61], [11.63, 7.87, 5.88], [6.84, 1.17, 5.52], [2.51, 4.44, 7.12], [8.18, 6.04, 2.31], [5.57, 10.55, 6.38], [5.47, 3.69, 6.25], [6.94, 5.91, 6.72], [5.7, 8.14, 5.05], [8.05, 10.3, 4.8], [10.97, 4.07, 10.79], [0.91, 4.47, 2.12], [10.61, 10.7, 3.83], [7.43, 11.46, 10.55], [3.71, 4.25, 2.05], [9.79, 3.8, 1.96], [2.54, 8.96, 0.74], [3.82, 11.52, 1.9], [8.36, 1.3, 3.18], [9.96, 8.38, 2.51], [0.14, 6.1, 8.44], [7.47, 8.59, 7.26], [1.49, 1.65, 7.03], [3.98, 7.64, 10.42], [6.02, 1.17, 8.3], [11.09, 3.28, 7.79], [3.22, 0.27, 4.87], [0.68, 10.68, 6.21], [1.78, 8.7, 8.25], [9.97, 5.29, 6.17], [11.66, 1.41, 9.99], [6.64, 6.88, 9.59], [0.54, 7.85, 10.71], [8.08, 4.87, 11.36], [8.19, 11.31, 7.67], [10.51, 6.32, 0.64], [10.7, 9.25, 8.65], [4.03, 8.62, 2.9], [2.77, 3.48, 4.63], [6.32, 0.75, 1.25]]}}, "density": {"method": "The volume that VASP's r²SCAN gave after the learned potential's quench.", "known_error": "Against 31 measured amorphous metals it was 3% high on average, and its root-mean-square error in a change was 9%.", "g_per_cm3": 15.1}, "resistivity": {"method": "Calculated by the Kubo–Greenwood formula, in r²SCAN without spin, by our plane-wave PAW DFT code, at 500 eV on a shifted 3×3×3 mesh. The formula's delta function is broadened to a half-width of 0.1 eV at 1/e of its height. The conductivity is averaged over the axes. The structure is VASP's relaxed one, with no thermal motion, so the temperature enters only by the Fermi function. Spin–orbit coupling, localisation beyond the cell, and a real sample's impurities, voids and surfaces are left out.", "known_error": "It narrowly missed our bar on 93 measured amorphous metals with under 40% of Mn, Fe and Co. It was about 10% low on average, and the root-mean-square error of the logarithm was 26% (32% among films), against 53% for one constant. By a split made afterwards, the 71 that are based on transition metals give 21% against 28%, with 83% of clearly different pairs in the right order, where our bar is 85%. All ten that measure over 300 µΩ cm came out at 0.4 to 0.7 of that. Only one of the 93 held nitrogen, and none was a boride or phosphide of an early transition metal.", "cautions": ["Some of these results are doubtful; see the notes after them."], "at_300_k_microohm_cm": 152.0, "at_other_broadenings_microohm_cm": {"0.05 eV": 148.0, "0.2 eV": 148.0, "0.4 eV": 142.0}, "notes_on_the_results": {"cautions": ["In this cell, the program found no broadening at which the conductivity is level at 300 K.", "Among the checked alloys that were calculated at 100 to 200 µΩ cm, one constant did as well as this method (22%), so a small difference from another such alloy may not be real."]}}, "density_of_states": {"method": "Our sums over the same levels, in r²SCAN without spin, by our plane-wave PAW DFT code, each broadened by exp(−x²/s²) with s = 0.15 eV, and counting both spins.", "known_error": "It wasn't checked against measurements. A measured Sommerfeld coefficient is larger than the bare one, by the electrons' coupling to vibrations and spins.", "at_the_fermi_level_per_ev_and_atom": 0.81}, "run_times": ["r²SCAN ground state and Kubo–Greenwood sums in our DFT code (99 atoms): 405 s on 16 vCPUs (AMD EPYC)."]}